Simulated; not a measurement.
{"formula": "Sc6AsP3S2", "space_group": "C2/m", "property": "plasma frequency and Fermi velocity", "method": {"name": "r²SCAN", "program": "The DFT code and BoltzTraP2 26.3.1", "known_error": "In our tests on 28 metals, its plasma frequencies missed the measured ones by 13% in the median and were mostly too high, most of all in the magnets Fe and FeSn, at 1.7 and 2.6 times the measured."}, "notes": ["BoltzTraP2 interpolated the bands from 614 irreducible k-points. The sums over the Fermi surface are at 300 K, without spin–orbit coupling. The plasma frequency is Drude's, unscreened. All electrons are taken to have one mean free path λ, which isn't calculated. Correlations that make electrons heavier are left out."], "structure": {"cell": {"a": 16.389, "b": 3.752, "c": 7.523, "beta": 103.48}, "sites": [["Sc", "4i", 0.1646, 0, 0.5891], ["Sc", "4i", 0.169, 0, 0.0787], ["Sc", "4i", 0.4987, 0, 0.2549], ["As", "2a", 0, 0, 0], ["P", "2c", 0, 0, 0.5], ["P", "4i", 0.3329, 0, 0.1675], ["S", "4i", 0.3318, 0, 0.6638]], "relaxed_in": "r²SCAN", "starting_structure": "a calculated one from the Alexandria database"}, "values": {"plasma_frequency_eV": 4.27, "rms_fermi_velocity_1e5_m_per_s": 6.88, "resistivity_times_mean_free_path_1e-16_ohm_m2": 19.1, "lowest_plasma_frequency_eV": 4.09, "highest_plasma_frequency_eV": 4.37, "resistivity_times_mean_free_path_along_best_axis_1e-16_ohm_m2": 18.1, "resistivity_times_mean_free_path_along_worst_axis_1e-16_ohm_m2": 20.7}, "ground_state": {"method": "r²SCAN", "program": "dft", "energy_above_hull_meV_per_atom": 5, "magnetic_order": "none"}, "notes_on_the_results": {"notes": ["The plasma frequency is 4.37 eV at 18° from [101], 4.35 along b and 4.09 at 23° from [10−1], with a root mean square of 4.27. On their own k-mesh, these sums have 0.28 states per eV and atom at the Fermi level.", "The resistivity times λ is 18.1 × 10⁻¹⁶ Ω m² along b, 18.8 at 24° from the normal to the ab plane and 20.7 at 2° from [10−1], with a harmonic mean of 19.1."]}, "run_times": {"this_property": ["r²SCAN single point with band energies, 5 runs (12 atoms, 240 k-points): from 11 s (bands at 86 k-points) to 22 s (bands at 614 k-points) on 16 vCPUs (AMD EPYC), summing to 87 s.", "BoltzTraP2, band interpolation and Boltzmann transport, 3 runs (12 atoms, 5 bands): from 5 s (86 irreducible k-points) to 5 s (614 irreducible k-points) on 4 vCPUs (Intel Xeon), summing to 15 s.", "Together these used 24 vCPU-minutes."]}}